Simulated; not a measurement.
{"formula": "CsSbF6", "space_group": "R-3", "property": "Seebeck coefficient against doping and temperature", "of": {"carriers": "electrons"}, "method": {"name": "Boltzmann equation at a constant relaxation time, on r²SCAN's bands with spin–orbit coupling", "program": "The DFT code and BoltzTraP2 26.3.1", "known_error": "In our only tests with gaps over 1 eV in r²SCAN, on three oxides and TiCoSb, whose gaps reach 2.2 eV, it fell short of all 14 measured coefficients, typically by a third."}, "notes": ["BoltzTraP2 interpolated the bands from 78 k-points that symmetry leaves distinct, and misses further points near the edges by about 1 meV.", "Each mass is that of one parabolic band with as many electrons and the same conductivity or Seebeck coefficient.", "The values without an axis are for grains of all orientations side by side.", "While one sign of carrier conducts, the coefficient depends on how the relaxation time changes with energy, and not on its length. The second set of values has scattering in proportion to the density of states, which in doped crystals missed measurements by more, nearly always falling short, and sometimes had the wrong sign.", "The highest power factor is sought among the dopings of 10¹⁷ to 10²¹ per cm³ that give the coefficient the carriers' own sign, and leave the Fermi level within 0.5 eV of the gap.", "Doping only moves the Fermi level in the static crystal's bands, which is crude at 10²¹ per cm³. Phonon drag and polarons are left out, and whether the crystal can be so doped or so heated isn't calculated.", "The remaining notes are on the crystal's structure and ground state.", "The gap of a halide in r²SCAN is typically 25 to 35% too narrow, by our tests."], "structure": {"cell": {"a": 7.867, "c": 8.088}, "sites": [["Cs", "3a", 0, 0, 0], ["Sb", "3b", 0, 0, 0.5], ["F", "18f", 0.051, 0.2156, 0.6376]], "relaxed_in": "r²SCAN", "starting_structure": "a measured one from the Crystallography Open Database"}, "values": {"net_doping_per_cm3": [1e+18, 1e+19, 1e+20, 1e+21], "seebeck_coefficient_microvolt_per_K": {"300 K": [-473, -278, -110, -27], "600 K": [-564, -367, -181, -52], "900 K": [-618, -421, -229, -74]}, "seebeck_coefficient_with_scattering_by_density_of_states_microvolt_per_K": {"300 K": [-419, -228, -72, -1], "600 K": [-509, -312, -130, -6], "900 K": [-559, -362, -171, -16]}, "seebeck_coefficient_by_axis_microvolt_per_K": {"a": {"300 K": [-473, -278, -109, -26], "600 K": [-564, -367, -181, -51], "900 K": [-618, -420, -229, -74]}, "c": {"300 K": [-473, -278, -110, -27], "600 K": [-565, -368, -181, -52], "900 K": [-619, -421, -229, -74]}}, "conductivity_over_relaxation_time_1e18_per_ohm_m_s": {"300 K": [0.032, 0.31, 3.0, 21], "600 K": [0.029, 0.29, 2.8, 20], "900 K": [0.026, 0.26, 2.5, 18]}, "conductivity_over_relaxation_time_by_axis_1e18_per_ohm_m_s": {"a": {"300 K": [0.033, 0.33, 3.1, 22], "600 K": [0.03, 0.3, 2.9, 21], "900 K": [0.027, 0.27, 2.6, 19]}, "c": {"300 K": [0.029, 0.29, 2.8, 20], "600 K": [0.027, 0.27, 2.6, 19], "900 K": [0.024, 0.24, 2.4, 17]}}, "fermi_level_above_the_conduction_band_bottom_eV": {"300 K": [-0.08, -0.01, 0.08, 0.35], "600 K": [-0.21, -0.09, 0.05, 0.34], "900 K": [-0.37, -0.19, 0.01, 0.31]}, "conductivity_mass_in_electron_masses": {"300 K": [0.89, 0.9, 0.94, 1.3], "600 K": [0.96, 0.97, 1.0, 1.4], "900 K": [1.1, 1.1, 1.1, 1.5]}, "seebeck_mass_in_electron_masses": {"300 K": [0.85, 0.85, 0.87, 0.88], "600 K": [0.87, 0.87, 0.88, 0.87], "900 K": [0.88, 0.88, 0.88, 0.85]}, "highest_power_factor_over_relaxation_time_1e10_W_per_m_K2_s": {"300 K": 3.7, "600 K": 9.6, "900 K": 15}, "doping_at_that_power_factor_per_cm3": {"300 K": 6e+19, "600 K": 2e+20, "900 K": 3e+20}, "seebeck_coefficient_at_that_power_factor_microvolt_per_K": {"300 K": -138, "600 K": -143, "900 K": -157}, "gap_of_these_bands_eV": 6.39}, "ground_state": {"method": "r²SCAN", "program": "dft", "energy_above_hull_meV_per_atom": 0, "magnetic_order": "none"}, "notes_on_the_results": {"notes": ["The bands have a gap of 6.39 eV, against a gap of 6.39 eV without spin–orbit coupling.", "Within 0.3 eV of their bottom, the conduction bands have minima at Γ (one valley)."]}, "run_times": {"this_property": ["r²SCAN+SOC single point with band energies, 2 runs (8 atoms, 81 k-points): 9 s (bands at 68 k-points) and 14 s (bands at 50 k-points) on 16 vCPUs (Intel Xeon).", "BoltzTraP2, band interpolation and Boltzmann transport (8 atoms, 14 bands, 78 irreducible k-points): 7 s on 4 vCPUs (AMD EPYC).", "BoltzTraP2, band interpolation and search for valleys (8 atoms, 14 bands, 78 irreducible k-points): 3 s on 4 vCPUs (AMD EPYC).", "Together these used 6.8 vCPU-minutes."]}}